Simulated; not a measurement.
{"formula": "C12H15N3O4", "space_group": "P1", "property": "orbital make-up of the electronic states", "method": {"name": "r²SCAN+rVV10, with Löwdin's projections of the states", "program": "our DFT code", "known_error": "In our tests on 61 crystals, our DFT code and VASP agreed within 0.05 eV on a centre and 1 point on a share nine times in ten, but another choice of orbitals often changes a share by 10 to 60% of itself, and typically moves a centre by 0.1 eV, or by 0.3 for an early metal's d and 0.7 for a metal's p."}, "notes": ["Our DFT code projects the states on free atoms' orbitals, made orthogonal by Löwdin's method, and our own script averages over energy, so counts and shares are approximate.", "A shell's centre is the mean energy of the middle 80% of its filled states, over all its element's atoms, and its marks are the means around their 10% and 90% points. Its count includes its share of the bonds, so a formally empty shell has one too.", "What a shell has below the lowest energy that is counted, as in the 2s bands of N, O and F, is left out, so its count can be short.", "Energies are from the valence-band top, and states are counted down to −12 eV. A shell may have gaps between its marks, so its centre is a mean and needn't be a level. Weight in a distant band can pull a mark far out, and the centre too.", "The shares of the highest filled and the lowest empty state are means over any states that are degenerate with them. Those within 0.3 eV can differ, since a flatter band nearby can outweigh that state.", "The rest of the states lies in shells that aren't named, such as most elements' outer s, or in no orbital, as between the atoms.", "The remaining notes are on the crystal's structure and ground state.", "In a crystal of molecules, the gap in r²SCAN+rVV10 was typically 35 to 45% narrower than by G₀W₀ in our tests."], "structure": {"cell": {"a": 8.209, "b": 8.656, "c": 9.584, "alpha": 65.34, "beta": 72.3, "gamma": 87.58}, "sites": [["C", "1a", 0, 0, 0], ["C", "1a", -0.0007, 0.0641, 0.7125], ["C", "1a", 0.0648, 0.6379, 0.7029], ["C", "1a", 0.0716, 0.9665, 0.8497], ["C", "1a", 0.1425, 0.4062, 0.2255], ["C", "1a", 0.1259, 0.1455, 0.9642], ["C", "1a", 0.183, 0.4899, 0.0514], ["C", "1a", 0.1909, 0.8343, 0.4348], ["C", "1a", 0.2144, 0.5632, 0.9061], ["C", "1a", 0.2172, 0.6503, 0.7436], ["C", "1a", 0.2948, 0.0928, 0.8845], ["C", "1a", 0.3545, 0.7547, 0.619], ["C", "1a", 0.4101, 0.3349, 0.6224], ["C", "1a", 0.4796, 0.1461, 0.3083], ["C", "1a", 0.4883, 0.9597, 0.3322], ["C", "1a", 0.529, 0.5554, 0.3458], ["C", "1a", 0.5368, 0.4577, 0.5038], ["C", "1a", 0.5398, 0.6371, 0.205], ["C", "1a", 0.5536, 0.7332, 0.0363], ["C", "1a", 0.571, 0.2612, 0.809], ["C", "1a", 0.667, 0.2074, 0.2678], ["C", "1a", 0.6867, 0.4767, 0.5459], ["C", "1a", 0.7031, 0.0206, 0.5385], ["C", "1a", 0.7343, 0.0441, 0.3659], ["H", "1a", 0.0214, 0.4443, 0.2836], ["H", "1a", 0.0486, 0.8298, 0.8849], ["H", "1a", 0.0634, 0.0311, 0.6114], ["H", "1a", 0.0636, 0.8787, 0.1994], ["H", "1a", 0.0973, 0.2642, 0.8775], ["H", "1a", 0.1307, 0.2669, 0.2705], ["H", "1a", 0.1268, 0.1613, 0.0707], ["H", "1a", 0.2415, 0.4418, 0.2644], ["H", "1a", 0.2912, 0.3095, 0.605], ["H", "1a", 0.3539, 0.0094, 0.973], ["H", "1a", 0.4, 0.1528, 0.4197], ["H", "1a", 0.4273, 0.2206, 0.2113], ["H", "1a", 0.4775, 0.7691, 0.6347], ["H", "1a", 0.4305, 0.7255, 0.0161], ["H", "1a", 0.482, 0.9442, 0.2268], ["H", "1a", 0.5702, 0.04, 0.5924], ["H", "1a", 0.6475, 0.6848, 0.9597], ["H", "1a", 0.5943, 0.868, 0.9951], ["H", "1a", 0.6789, 0.3081, 0.3054], ["H", "1a", 0.695, 0.2333, 0.0456], ["H", "1a", 0.7872, 0.1198, 0.5339], ["H", "1a", 0.812, 0.6735, 0.3286], ["H", "1a", 0.8399, 0.8245, 0.5898], ["H", "1a", 0.8277, 0.5156, 0.7803], ["H", "1a", 0.8706, 0.0395, 0.3085], ["H", "1a", 0.863, 0.0189, 0.7542], ["H", "1a", 0.8681, 0.0348, 0.0155], ["H", "1a", 0.9135, 0.615, 0.474], ["H", "1a", 0.9221, 0.4652, 0.93], ["H", "1a", 0.9133, 0.2889, 0.6831], ["O", "1a", 0.0241, 0.2445, 0.6546], ["O", "1a", 0.1849, 0.9283, 0.2973], ["O", "1a", 0.2557, 0.0088, 0.7973], ["O", "1a", 0.579, 0.1717, 0.9467], ["O", "1a", 0.6433, 0.9083, 0.3617], ["O", "1a", 0.7289, 0.8548, 0.6413], ["O", "1a", 0.7569, 0.2718, 0.1002], ["O", "1a", 1.005, 0.8495, 0.1371], ["N", "1a", 0.0566, 0.7261, 0.5528], ["N", "1a", 0.3427, 0.8436, 0.4691], ["N", "1a", 0.4266, 0.236, 0.7692], ["N", "1a", 0.698, 0.3819, 0.6941], ["N", "1a", 0.8197, 0.5864, 0.4367], ["N", "1a", 0.9247, 0.5411, 0.8152]], "relaxed_in": "r²SCAN+rVV10", "starting_structure": "a measured one from the Crystallography Open Database"}, "values": {"filled_shells": {"C 2p": {"electrons_per_atom": 2.6, "centre_eV": -5.4, "lower_mark_eV": -9.2, "upper_mark_eV": -1.4}, "H 1s": {"electrons_per_atom": 0.6, "centre_eV": -5.86, "lower_mark_eV": -9.5, "upper_mark_eV": -2.3}, "O 2p": {"electrons_per_atom": 4.6, "centre_eV": -3.8, "lower_mark_eV": -8.3, "upper_mark_eV": -1.1}, "N 2p": {"electrons_per_atom": 3.5, "centre_eV": -5.1, "lower_mark_eV": -9.8, "upper_mark_eV": -1.2}}, "shares_within_0.3_eV_of_the_valence_band_top_percent": {"C 2p": 66, "N 2p": 19, "O 2p": 9, "H 1s": 4, "the rest": 1}, "shares_within_0.3_eV_of_the_conduction_band_bottom_percent": {"C 2p": 67, "N 2p": 24, "H 1s": 2, "O 2p": 2, "the rest": 5}, "shares_of_the_highest_filled_state_percent": {"C 2p": 67, "N 2p": 20, "O 2p": 8, "H 1s": 4, "the rest": 1}, "shares_of_the_lowest_empty_state_percent": {"C 2p": 67, "N 2p": 25, "H 1s": 2, "O 2p": 1, "the rest": 5}}, "ground_state": {"method": "r²SCAN+rVV10", "program": "our DFT code", "energy_above_hull_meV_per_atom": 240, "magnetic_order": "none"}, "notes_on_the_results": {"notes": ["The remaining notes are on the crystal's structure and ground state.", "Its volume ends 7% smaller than in the measured structure from which it began. The calculation leaves out thermal and zero-point expansion."]}, "run_times": {"this_property": ["Our DFT code, r²SCAN+rVV10 single point with density of states (68 atoms, 48 k-points, 7×7×7 k-mesh for the density of states): 9.7 min on 16 vCPUs (Intel Xeon)."]}}